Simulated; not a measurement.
{"material": "amorphous SiO₂/largely crystalline HfO₂ with an oxide layer of Ge, at 10.9×10¹⁴ cations/cm²", "family": "thinner and thicker dipole layers between amorphous silica and largely crystalline hafnia", "design": {"dopant": "Ge", "codopant": null, "share": 50, "cations": 12}, "added_cations_1e14_per_cm2": {"Ge": 10.88}, "method": "Learned potentials made this structure. NEP89 quenched the two films, and PET-MAD relaxed them, and then, with every mass set to 25 u, melted the middle of the stack at 5000 K, held it at 3200 K for 4.5 ps, cooled it to 1400 K in 9 ps and then to 100 K, and relaxed it. r²SCAN at 500 eV (PAW, Γ point, dipole correction) then relaxed it for up to 12 steps, towards 0.12 eV/Å. Atoms tagged 0 stayed where the potentials put them, and those tagged 2 moved as one body. The undoped stacks' and crystalline oxides' values were calculated beforehand in the DFT code, with the same PAW files. A threshold shift is the vacuum step of a blank, which is the same stack with a layer of HfO₂, less this stack's. The blank's layer has as many cations as this one. What HSE06 adds to the blank is taken from a blank with eight. No cell was tested for whether bonds still join the silica to the hafnia.", "check_against_measurements": "At this dose the method failed its check. With La, Al and Y, mean shifts from the blank were 0.37 V off, where predicting no shift gives 0.29, though the three came out in the measured order. From the stack with no layer, which wasn't the check's zero, they were 0.20 V off. The measured values were interpolated or scaled from other doses, and the other elements and quantities are unchecked at this one. No measured shift was compared for Ge.", "limits": "There is no silicon channel, gate metal or fixed charge, and the layer was put at the interface by hand. The potentials have no explicit long-range electrostatics. PET-MAD's energies favour large dipoles more than r²SCAN's do, so it probably exaggerates differences between layers. The slab's free faces can set its gap. The melt's height is fixed by an assumed volume for each oxide, which the added thickness mostly repeats.", "note": "This is one small glass. Its step scatters from glass to glass by 0.6 to 1.2 V, depending on the layer, so only the mean of many is a prediction. A state's shares are as the DFT code divides it among the atoms, and another division would give other shares.", "zero_of_the_shifts": "The blank only adds HfO₂ to HfO₂, which should shift nothing, yet its vacuum step lies 0.41 ± 0.05 V from that of the stack with no layer, for an unknown cause. So the zero of these shifts is unsure by about that much, and those from the blank were mostly more negative than the measured ones. This layer's mean shift is negative from the blank and positive from the stack with no layer, so the calculation doesn't show which way it moves a threshold.", "threshold_shift_of_all_cells_V": {"mean": -0.323, "standard_error": 0.074, "cells": 127, "mean_from_the_stack_with_no_layer": 0.088}, "r2SCAN": {"vacuum_step_hafnia_less_silica_eV": -1.061, "slab_gap_eV": 3.494, "highest_filled_state_shares": {"Si": 0.0, "O": 0.95, "Hf": 0.05, "Ge": 0.0}, "lowest_empty_state_shares": {"Si": 0.0, "O": 0.55, "Hf": 0.13, "Ge": 0.32}, "threshold_shift_V": -0.202, "largest_force_left_eV_per_angstrom": 0.119, "dopants": {"Ge": {"effective_coordination_number": 4.25, "oxygen_bond_angstrom": 1.784, "share_of_its_oxygens_on_Si": 0.28, "share_of_its_oxygens_on_Hf": 0.55}}, "Si_O_Si_bridges": 41, "oxygens_on_one_Si": 14, "O_O_bonds": 0}, "structure_from_the_learned_potentials": {"cell_angstrom": [10.5, 10.5, 31.0], "elements": "Si Si O O Si O Si O Si Si O O O O O O Si O O Si O O Si O O O O O Si O O O O Si O O Si Si O O Si O Si Si O O Si Si O O O O O O Si O O O O O O O Si O O Si O Si Si O O Si O O O Hf Hf O Hf Hf O Hf Hf O O O O O O Hf O O O O O O O O O Hf Hf O O O Hf Hf O O O Hf O O O O Hf O Hf O O Hf Hf O Hf Hf Hf Hf O O O O O Hf O Hf O O O O O Hf O O O Hf Ge O Ge O Ge O Ge O O Ge O O O O Ge Ge O O O Ge O O O O O Ge O O O O Ge O Ge O O Ge", "tags": "101011110001111000100001101100000001100111100011101010011100011000010001112212221112122122111221222121121112122221211122121121211122221121211122111111111111111111111111111111111111", "positions_angstrom": [[1.306, 5.286, 14.082], [3.743, 7.962, 6.491], [5.078, 8.097, 12.75], [6.683, 7.696, 8.386], [10.234, 5.072, 11.365], [1.318, 7.928, 9.766], [9.106, 8.879, 12.368], [9.869, 8.469, 16.184], [7.82, 4.75, 7.544], [2.595, 2.684, 7.82], [5.491, 1.182, 6.657], [6.232, 3.266, 12.249], [6.731, 6.064, 13.221], [3.083, 1.821, 18.281], [5.349, 9.907, 10.932], [7.615, 5.301, 9.062], [2.109, 6.927, 8.8], [10.08, 1.79, 8.656], [6.24, 6.742, 10.799], [6.416, 6.373, 9.27], [4.412, 10.348, 8.619], [3.906, 3.559, 8.139], [4.159, 0.345, 7.083], [9.55, 10.29, 13.017], [9.718, 7.74, 13.318], [9.396, 4.462, 7.38], [4.965, 5.104, 15.92], [4.431, 1.698, 10.858], [6.806, 7.455, 6.774], [1.114, 6.364, 7.668], [6.284, 1.548, 9.153], [2.072, 2.208, 9.256], [2.573, 7.153, 5.638], [4.028, 4.717, 9.26], [5.128, 5.672, 8.607], [0.259, 3.892, 10.349], [10.196, 7.838, 9.832], [6.64, 1.864, 7.588], [7.368, 5.939, 6.518], [2.696, 5.61, 9.523], [4.716, 3.04, 11.704], [0.887, 5.478, 12.487], [10.352, 1.183, 12.851], [9.496, 8.738, 6.846], [3.752, 9.564, 6.191], [1.523, 3.654, 7.147], [4.897, 9.699, 12.488], [0.522, 2.347, 9.888], [4.471, 4.277, 10.718], [0.493, 5.216, 5.451], [8.856, 4.556, 12.069], [6.892, 3.44, 7.311], [2.766, 5.719, 14.693], [9.544, 8.254, 8.407], [1.056, 6.641, 6.076], [9.878, 6.362, 10.431], [9.692, 8.944, 10.876], [0.185, 1.529, 11.286], [3.296, 7.754, 8.055], [2.926, 1.389, 6.929], [8.011, 1.134, 7.191], [9.138, 0.699, 16.27], [3.542, 5.839, 16.157], [10.473, 7.84, 5.893], [5.292, 7.533, 6.158], [9.605, 1.288, 7.162], [10.063, 10.273, 6.781], [5.136, 0.617, 9.872], [0.107, 3.94, 6.443], [7.954, 8.522, 6.304], [10.096, 2.412, 6.054], [6.422, 7.34, 12.277], [0.632, 9.419, 21.752], [0.692, 7.148, 19.881], [1.983, 3.973, 23.732], [8.702, 0.472, 25.114], [10.038, 0.608, 21.403], [4.701, 7.478, 23.539], [3.456, 0.474, 25.124], [6.117, 2.224, 24.014], [8.835, 5.418, 20.683], [2.058, 8.798, 20.383], [6.654, 4.318, 16.503], [9.953, 3.976, 23.528], [7.56, 1.394, 18.431], [9.952, 0.475, 23.532], [4.752, 2.228, 25.49], [6.049, 9.266, 21.761], [4.702, 0.478, 23.536], [0.869, 5.724, 24.014], [3.354, 4.171, 20.051], [7.393, 5.472, 17.928], [0.204, 1.128, 19.528], [9.951, 7.476, 23.529], [1.982, 7.476, 23.734], [7.531, 3.901, 14.577], [10.0, 2.227, 25.488], [7.56, 9.225, 25.538], [7.559, 5.72, 25.543], [7.406, 2.141, 20.408], [6.117, 9.224, 24.016], [0.759, 2.351, 21.774], [8.935, 3.249, 19.466], [2.309, 2.225, 25.549], [7.304, 8.991, 19.961], [9.582, 2.018, 17.981], [8.828, 8.141, 20.954], [2.31, 9.225, 25.548], [8.18, 0.231, 20.747], [3.454, 7.474, 25.126], [7.231, 0.474, 23.722], [4.702, 3.982, 23.538], [1.982, 0.474, 23.736], [5.461, 1.179, 19.77], [0.869, 2.224, 24.017], [5.987, 2.185, 21.939], [4.085, 9.015, 17.575], [3.255, 6.951, 20.259], [10.001, 9.221, 25.488], [8.706, 7.471, 25.115], [2.148, 2.272, 20.069], [7.558, 2.222, 25.537], [4.404, 0.393, 21.429], [4.899, 7.541, 21.309], [0.868, 9.224, 24.017], [2.095, 5.56, 19.302], [7.232, 3.974, 23.724], [5.282, 0.214, 17.02], [8.851, 2.519, 21.765], [5.221, 8.903, 19.259], [7.228, 7.472, 23.73], [3.454, 3.974, 25.125], [10.0, 5.722, 25.485], [8.705, 3.972, 25.113], [6.424, 4.027, 20.167], [2.631, 0.316, 20.417], [4.751, 5.725, 25.5], [0.436, 5.528, 21.87], [2.308, 5.725, 25.545], [4.783, 3.842, 21.451], [2.388, 8.997, 18.469], [5.417, 5.701, 21.959], [4.753, 9.227, 25.494], [6.114, 5.722, 24.021], [5.814, 1.482, 18.064], [8.117, 9.175, 18.177], [8.541, 9.54, 16.54], [7.549, 8.504, 12.278], [8.359, 2.182, 15.132], [3.944, 7.312, 16.683], [2.81, 9.734, 14.581], [1.158, 3.691, 14.276], [0.819, 4.0, 19.777], [7.344, 4.449, 12.927], [6.603, 6.985, 20.09], [0.259, 6.068, 15.052], [3.351, 10.085, 12.921], [2.576, 5.325, 17.411], [0.123, 7.785, 14.796], [9.94, 6.853, 21.143], [2.245, 10.401, 16.164], [9.351, 2.182, 13.678], [3.532, 9.021, 21.75], [7.331, 5.453, 19.655], [7.193, 9.243, 15.472], [8.575, 3.195, 16.587], [1.702, 8.417, 14.382], [6.714, 1.571, 15.37], [5.58, 3.094, 17.564], [2.384, 2.521, 13.956], [4.431, 9.4, 15.285], [3.572, 3.073, 12.846], [5.863, 0.133, 13.392], [0.757, 2.336, 16.971], [2.299, 1.594, 16.767], [3.274, 2.214, 15.418], [10.018, 3.817, 21.132], [3.482, 2.239, 21.634], [1.322, 1.124, 13.615], [5.946, 10.46, 15.155]]}, "structure_after_r2SCAN": {"cell_angstrom": [10.5, 10.5, 31.0], "elements": "Si Si O O Si O Si O Si Si O O O O O O Si O O Si O O Si O O O O O Si O O O O Si O O Si Si O O Si O Si Si O O Si Si O O O O O O Si O O O O O O O Si O O Si O Si Si O O Si O O O Hf Hf O Hf Hf O Hf Hf O O O O O O Hf O O O O O O O O O Hf Hf O O O Hf Hf O O O Hf O O O O Hf O Hf O O Hf Hf O Hf Hf Hf Hf O O O O O Hf O Hf O O O O O Hf O O O Hf Ge O Ge O Ge O Ge O O Ge O O O O Ge Ge O O O Ge O O O O O Ge O O O O Ge O Ge O O Ge", "tags": "101011110001111000100001101100000001100111100011101010011100011000010001112212221112122122111221222121121112122221211122121121211122221121211122111111111111111111111111111111111111", "positions_angstrom": [[1.432, 5.097, 14.02], [3.743, 7.962, 6.491], [5.128, 8.031, 12.677], [6.683, 7.696, 8.386], [10.272, 5.02, 11.345], [1.326, 7.941, 9.758], [9.172, 8.765, 12.382], [10.173, 8.38, 16.06], [7.82, 4.75, 7.544], [2.595, 2.684, 7.82], [5.491, 1.182, 6.657], [6.273, 3.179, 12.196], [6.724, 5.932, 13.225], [3.36, 1.491, 18.128], [5.491, 9.862, 10.861], [7.615, 5.301, 9.062], [2.109, 6.927, 8.8], [10.08, 1.79, 8.656], [6.295, 6.685, 10.806], [6.416, 6.373, 9.27], [4.412, 10.348, 8.619], [3.906, 3.559, 8.139], [4.159, 0.345, 7.083], [9.638, 10.167, 13.024], [9.883, 7.609, 13.235], [9.396, 4.462, 7.38], [5.158, 4.878, 15.842], [4.442, 1.621, 10.863], [6.806, 7.455, 6.774], [1.114, 6.364, 7.668], [6.284, 1.548, 9.153], [2.072, 2.208, 9.256], [2.573, 7.153, 5.638], [4.028, 4.717, 9.26], [5.128, 5.672, 8.607], [0.254, 3.83, 10.336], [10.208, 7.807, 9.816], [6.64, 1.864, 7.588], [7.368, 5.939, 6.518], [2.7, 5.613, 9.531], [4.746, 2.987, 11.667], [0.961, 5.334, 12.448], [10.439, 1.051, 12.782], [9.496, 8.738, 6.846], [3.752, 9.564, 6.191], [1.523, 3.654, 7.147], [5.04, 9.637, 12.408], [0.535, 2.302, 9.88], [4.512, 4.228, 10.686], [0.493, 5.216, 5.451], [8.878, 4.543, 12.034], [6.892, 3.44, 7.311], [2.927, 5.466, 14.58], [9.544, 8.254, 8.407], [1.056, 6.641, 6.076], [9.944, 6.315, 10.406], [9.651, 8.877, 10.859], [0.234, 1.413, 11.222], [3.296, 7.754, 8.055], [2.926, 1.389, 6.929], [8.011, 1.134, 7.191], [9.383, 0.543, 16.109], [3.712, 5.57, 16.035], [10.473, 7.84, 5.893], [5.292, 7.533, 6.158], [9.605, 1.288, 7.162], [10.063, 10.273, 6.781], [5.171, 0.586, 9.857], [0.107, 3.94, 6.443], [7.954, 8.522, 6.304], [10.096, 2.412, 6.054], [6.47, 7.229, 12.299], [0.906, 9.024, 21.564], [0.935, 6.792, 19.767], [2.305, 3.582, 23.512], [9.025, 0.081, 24.894], [10.307, 0.223, 21.188], [5.023, 7.086, 23.318], [3.778, 0.083, 24.903], [6.439, 1.832, 23.793], [9.091, 5.092, 20.688], [2.334, 8.428, 20.208], [6.85, 4.106, 16.428], [10.276, 3.585, 23.308], [7.852, 1.148, 18.244], [10.275, 0.084, 23.312], [5.074, 1.836, 25.27], [6.332, 8.898, 21.556], [5.024, 0.086, 23.316], [1.192, 5.333, 23.794], [3.59, 3.821, 19.906], [7.702, 5.201, 17.833], [0.431, 0.812, 19.33], [10.273, 7.084, 23.308], [2.304, 7.085, 23.513], [7.644, 3.742, 14.504], [10.322, 1.835, 25.268], [7.882, 8.834, 25.317], [7.882, 5.329, 25.322], [7.695, 1.791, 20.24], [6.439, 8.833, 23.796], [1.059, 1.942, 21.605], [9.171, 3.012, 19.347], [2.632, 1.833, 25.329], [7.566, 8.648, 19.781], [9.861, 1.843, 17.84], [9.106, 7.814, 20.744], [2.633, 8.834, 25.328], [8.442, -0.117, 20.551], [3.777, 7.083, 24.905], [7.554, 0.083, 23.502], [5.024, 3.59, 23.318], [2.304, 0.083, 23.515], [5.759, 0.821, 19.575], [1.191, 1.832, 23.797], [6.277, 1.815, 21.736], [4.294, 8.741, 17.416], [3.507, 6.579, 20.09], [10.323, 8.829, 25.268], [9.028, 7.079, 24.894], [2.433, 1.916, 19.919], [7.881, 1.83, 25.317], [4.691, 0.008, 21.222], [5.164, 7.161, 21.106], [1.19, 8.832, 23.796], [2.31, 5.206, 19.179], [7.554, 3.583, 23.503], [5.526, -0.054, 16.872], [9.16, 2.111, 21.589], [5.442, 8.552, 19.092], [7.551, 7.081, 23.51], [3.777, 3.583, 24.904], [10.323, 5.33, 25.265], [9.027, 3.58, 24.893], [6.71, 3.684, 20.005], [2.897, -0.049, 20.241], [5.074, 5.334, 25.28], [0.789, 5.154, 21.684], [2.631, 5.334, 25.324], [5.063, 3.476, 21.246], [2.601, 8.662, 18.296], [5.706, 5.324, 21.75], [5.076, 8.835, 25.274], [6.437, 5.33, 23.801], [6.105, 1.217, 17.889], [8.324, 8.947, 17.987], [8.788, 9.383, 16.383], [7.624, 8.355, 12.364], [8.543, 2.015, 15.048], [4.061, 7.066, 16.511], [3.053, 9.484, 14.476], [1.239, 3.516, 14.248], [1.06, 3.615, 19.624], [7.384, 4.343, 12.895], [6.877, 6.642, 19.925], [0.433, 5.926, 14.995], [3.516, 10.055, 12.87], [2.784, 5.009, 17.284], [0.352, 7.631, 14.675], [10.22, 6.542, 21.087], [2.498, 10.139, 16.046], [9.442, 2.084, 13.552], [3.818, 8.652, 21.572], [7.659, 5.107, 19.558], [7.461, 9.076, 15.289], [8.81, 3.028, 16.475], [1.929, 8.203, 14.185], [6.925, 1.374, 15.322], [5.815, 2.844, 17.473], [2.464, 2.354, 13.879], [4.672, 9.132, 15.147], [3.583, 3.054, 12.779], [6.04, 0.027, 13.314], [1.034, 2.108, 16.817], [2.554, 1.334, 16.624], [3.464, 1.976, 15.249], [10.304, 3.473, 21.035], [3.787, 1.855, 21.445], [1.406, 0.978, 13.516], [6.163, 10.256, 15.055]]}, "run_times": ["melt and quench of 2 cells with the learned potential PET-MAD, 64 runs (180 atoms): 3,212 to 9,440 s each on 4 vCPUs (AMD EPYC, Intel Xeon).", "r²SCAN relaxation, 128 runs (180 atoms): 86 to 940 s each on 16 vCPUs (AMD EPYC, Intel Xeon).", "HSE06 single point, 4 runs (180 atoms): 495 to 1,134 s each on 16 vCPUs (AMD EPYC)."]}